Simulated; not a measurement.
{"formula": "BaBiO2Cl", "space_group": "Cmcm", "property": "surface energy and band edges", "of": {"face": "(1 3 0)", "termination": "BiO2Cl, with Ba at 0.30 Å beneath it as cut"}, "method": {"name": "r²SCAN on a slab, with HSE06 for the band edges that are marked so", "program": "dft", "known_error": "In our tests on ten faces, ionisation energies were on average 0.4 eV off in HSE06 and 0.8 in r²SCAN, and up to 1.1 and 1.7 too low (MgO), and seven faces' affinities 0.3 and 0.4 eV off on average, and up to 0.9 and 1.2; the surface energy is untested."}, "notes": ["The cut breaks 6.4 Ba–O (2.66 Å) and 3.2 Ba–Cl (3.44 Å) bonds per nm², for the two new faces together.", "The slab is bare and stoichiometric. A learned potential (PET-OMat) chose its cut and starting positions, from which r²SCAN relaxed it, with its middle held. A reconstruction may have been missed.", "The remaining notes are on the crystal's structure and ground state.", "With spin–orbit coupling a gap in r²SCAN is usually too narrow, so it needn't be nearer the real one than the gap without."], "values": {"surface_energy_J_per_m2": 0.38, "ionisation_energy_eV": 5.13, "electron_affinity_eV": 1.43, "ionisation_energy_hse06_eV": 5.58, "electron_affinity_hse06_eV": 1.24, "gap_at_face_eV": 3.7, "tensile_surface_stress_averaged_over_directions_N_per_m": 0.4, "outer_atoms_move_out_from_slab_middle_A": {"Bi": 0.1, "O": -0.07, "Cl": -0.15}}, "structure": {"cell": {"a": 5.919, "b": 13.066, "c": 5.712}, "sites": [["Ba", "4c", 0, 0.1186, 0.25], ["Bi", "4c", 0, 0.4244, 0.25], ["O", "8e", 0.2743, 0, 0], ["Cl", "4c", 0, 0.7535, 0.25]], "relaxed_in": "r²SCAN", "starting_structure": "a calculated one from the Materials Project", "slab": {"atoms": 50, "thickness_A": 17.5, "surface_cell": {"a": 5.71, "b": 11.02, "gamma": 90.0}}}, "ground_state": {"method": "r²SCAN", "program": "dft", "energy_above_hull_meV_per_atom": 0, "magnetic_order": "none"}, "notes_on_the_results": {"notes": ["The values leave out spin–orbit coupling, which takes the crystal's gap from 3.70 to 3.39 eV, and can move both band edges.", "The remaining notes are on the crystal's structure and ground state.", "Without spin–orbit coupling, a wide gap in r²SCAN of an oxide of Bi is typically within about 10% of the measured edge of absorption."]}, "run_times": {"this_property": ["The learned potential PET-OMat, first guess at the structure, which DFT may not use (10 atoms): 9 s on 4 vCPUs (AMD EPYC).", "The learned potential PET-OMat, screening and relaxations of candidate slabs, 3 runs (at most 128 atoms): from 46 s (1 face) to 4.8 min (13 faces) on 16 vCPUs (AMD EPYC), summing to 7.4 min.", "r²SCAN relaxation in a fixed cell, 8 runs (cell with vacuum): from 12 s (20 atoms, 9 k-points, 5 steps) to 86 s (80 atoms, 4 k-points, 6 steps) on 16 vCPUs, summing to 4.8 min.", "r²SCAN single point, 9 runs: from 8 s (10 atoms, 4×4×4 k-mesh) to 52 s (30 atoms, 8 k-points, cell with vacuum) on 4 vCPUs (AMD EPYC), summing to 3.8 min.", "r²SCAN single point, 6 runs (cell with vacuum): from 15 s (50 atoms, 2 k-points) to 52 s (80 atoms, 6 k-points) on 16 vCPUs, summing to 3.3 min.", "r²SCAN single point with band energies, 4 runs (cell with vacuum): from 35 s (30 atoms, 16 k-points, bands at 28 k-points) to 2.2 min (80 atoms, 6 k-points, bands at 17 k-points) on 16 vCPUs (AMD EPYC), summing to 5.2 min.", "r²SCAN single point with band energies (10 atoms, 36 k-points, bands at 1 k-point): 8 s on 4 vCPUs (AMD EPYC).", "HSE06 single point with band energies (10 atoms, 36 k-points, bands at 3 k-points): 17 s on 16 vCPUs (AMD EPYC).", "HSE06 single point, 4 runs (cell with vacuum): from 32 s (20 atoms, 9 k-points) to 76 s (50 atoms, 2 k-points) on 16 vCPUs (AMD EPYC), summing to 3.5 min.", "Together these used 6.8 vCPU-hours.", "These runs were for 4 cuts of its faces together."]}}